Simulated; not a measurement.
{"material": "amorphous SiO₂/largely crystalline HfO₂ with an oxide layer of 75% Rb and 25% Ti", "family": "dipole layers between amorphous silica and largely crystalline hafnia", "design": {"dopant": "Ti", "codopant": "Rb", "share": 75}, "added_cations_1e14_per_cm2": {"Rb": 5.44, "Ti": 1.81}, "method": "Learned potentials made this structure. NEP89 quenched the two films, and PET-MAD relaxed them, and then, with every mass set to 25 u, melted the middle of the stack at 5000 K, held it at 3200 K for 4.5 ps, cooled it to 1400 K in 9 ps and then to 100 K, and relaxed it. r²SCAN at 500 eV (PAW, Γ point, dipole correction) then relaxed it for up to 12 steps, towards 0.12 eV/Å. Atoms tagged 0 stayed where the potentials put them, and those tagged 2 moved as one body. The undoped stacks' and crystalline oxides' values were calculated beforehand in the DFT code, with the same PAW files. A threshold shift is the vacuum step of a blank, which is the same stack with a layer of HfO₂, less this stack's.", "check_against_measurements": "This method missed its check: for six elements, differences between mean shifts were 0.32 V off, where 0.25 was allowed and predicting no change gives 0.44. That supports a large change's direction, and not its size. The other quantities are unchecked. No measured shift was compared for Rb. Measured with Ti alone, in other stacks: about +0.25 V for 1 nm of its oxide (Maeng et al., Applied Physics Letters 96, 082905, 2010).", "limits": "There is no silicon channel, gate metal or fixed charge, and the layer was put at the interface by hand. The potentials have no explicit long-range electrostatics. PET-MAD's energies favour large dipoles more than r²SCAN's do, so it probably exaggerates differences between layers. The slab's free faces can set its gap. The melt's height is fixed by an assumed volume for each oxide, which the added thickness mostly repeats.", "note": "This is one small glass. Its step scatters from glass to glass by 0.6 to 1.2 V, depending on the layer, so only the mean of many is a prediction. A state's shares are as the DFT code divides it among the atoms, and another division would give other shares.", "zero_of_the_shifts": "The blank only adds HfO₂ to HfO₂, which should shift nothing, yet its vacuum step lies 0.26 ± 0.05 V from that of the stack with no layer, for an unknown cause. So the zero of these shifts is unsure by about that much, and those from the blank were mostly more negative than the measured ones.", "threshold_shift_of_all_cells_V": {"mean": -1.564, "standard_error": 0.106, "cells": 126, "mean_from_the_stack_with_no_layer": -1.302}, "r2SCAN": {"vacuum_step_hafnia_less_silica_eV": 1.473, "slab_gap_eV": 2.563, "highest_filled_state_shares": {"Si": 0.0, "O": 0.9, "Hf": 0.06, "Rb": 0.04, "Ti": 0.0}, "lowest_empty_state_shares": {"Si": 0.23, "O": 0.73, "Hf": 0.0, "Rb": 0.04, "Ti": 0.0}, "threshold_shift_V": -3.778, "largest_force_left_eV_per_angstrom": 0.063, "dopants": {"Rb": {"effective_coordination_number": 4.75, "oxygen_bond_angstrom": 2.871, "share_of_its_oxygens_on_Si": 0.78, "share_of_its_oxygens_on_Hf": 0.26}, "Ti": {"effective_coordination_number": 4.27, "oxygen_bond_angstrom": 1.845, "share_of_its_oxygens_on_Si": 0.56, "share_of_its_oxygens_on_Hf": 0.44}}, "Si_O_Si_bridges": 43, "oxygens_on_one_Si": 10, "O_O_bonds": 0}, "structure_from_the_learned_potentials": {"cell_angstrom": [10.5, 10.5, 29.0], "elements": "Si O Si Si Si O O Si O O Si O O O O O Si O Si O O O O Si O Si Si O O O O Si O O O Si Si Si O O O Si Si Si Si O Si O O O O O O Si O O Si O O O O O O O O O Si O O Si O O Hf Hf O O O O Hf O Hf O O O O O O O Hf O O O O Hf Hf O O O Hf Hf O O Hf Hf O O O Hf O O O O O O O Hf Hf O Hf O O O O O O O O Hf O Hf O Hf Hf O O Hf O Hf O Hf O Hf Hf O O Rb Ti O Ti Rb Rb O O O O Rb Rb O Rb", "tags": "000101000001100001110101011000110100001110110110101011000011010011101011212221211122111211212222122122212211221122212211112211121211211221221111111111111111111", "positions_angstrom": [[4.517, 4.554, 6.013], [3.075, 4.313, 6.707], [4.161, 9.939, 6.031], [7.393, 8.024, 12.098], [8.043, 7.101, 6.096], [4.147, 0.631, 10.095], [4.951, 3.144, 5.357], [3.866, 0.668, 8.511], [1.1, 3.578, 8.374], [8.564, 9.489, 8.462], [5.426, 1.963, 6.374], [9.952, 9.614, 10.886], [10.259, 2.021, 12.542], [9.339, 2.092, 8.102], [1.422, 2.11, 6.266], [8.844, 5.83, 5.5], [1.598, 0.598, 6.847], [7.295, 9.426, 12.75], [3.032, 10.43, 11.094], [7.877, 8.014, 10.493], [9.036, 8.365, 6.158], [4.25, 4.036, 13.746], [6.899, 2.22, 6.94], [8.216, 5.51, 13.599], [2.257, 0.732, 8.325], [5.162, 6.246, 10.99], [9.117, 8.684, 9.777], [7.51, 6.721, 7.594], [4.508, 1.939, 7.728], [8.569, 0.456, 6.205], [2.0, 9.612, 10.151], [0.799, 8.667, 10.666], [5.689, 4.797, 7.12], [0.176, 6.837, 16.359], [2.621, 10.382, 5.811], [6.006, 6.187, 7.893], [9.541, 4.578, 6.215], [8.461, 1.982, 6.72], [3.629, 6.8, 11.031], [5.66, 6.128, 9.443], [10.494, 7.777, 9.508], [9.264, 9.726, 6.995], [5.628, 3.878, 12.876], [1.076, 5.488, 16.476], [1.624, 3.633, 6.821], [1.314, 3.7, 11.994], [1.416, 2.188, 12.74], [5.227, 0.574, 5.559], [5.968, 7.241, 11.927], [0.638, 4.596, 5.956], [9.248, 4.476, 12.796], [5.017, 7.252, 7.172], [2.287, 1.165, 11.846], [3.066, 7.749, 12.284], [9.304, 4.631, 7.849], [4.519, 5.859, 5.022], [5.155, 7.275, 5.545], [0.322, 10.137, 7.039], [8.355, 6.916, 12.838], [3.64, 9.35, 12.097], [6.736, 7.377, 5.161], [0.152, 4.146, 16.587], [4.384, 8.617, 5.124], [4.37, 9.854, 7.67], [1.418, 7.881, 11.924], [9.727, 3.547, 10.315], [10.167, 3.559, 11.887], [8.979, 3.137, 5.699], [3.353, 7.324, 13.73], [10.008, 3.449, 8.734], [5.277, 4.705, 11.475], [6.751, 4.841, 13.583], [3.717, 2.867, 22.457], [1.995, 6.583, 19.778], [8.96, 1.456, 21.972], [3.719, 1.495, 23.932], [1.97, 3.985, 22.155], [1.773, 10.48, 18.204], [0.218, 2.87, 22.453], [7.244, 2.59, 20.346], [5.511, 1.135, 19.802], [1.951, 7.988, 18.374], [5.465, 1.456, 21.971], [3.715, 6.754, 23.903], [1.966, 2.75, 18.469], [0.237, 7.851, 20.349], [9.218, 7.796, 18.374], [1.972, 9.241, 22.143], [5.375, 6.51, 19.809], [7.268, 0.055, 20.062], [7.217, 4.315, 23.976], [7.56, 8.013, 16.58], [3.714, 4.312, 23.978], [0.22, 8.125, 22.424], [5.465, 5.463, 23.541], [8.966, 3.982, 22.161], [0.208, 0.084, 20.229], [3.723, 9.551, 23.962], [8.97, 0.2, 23.549], [0.264, 9.226, 18.774], [5.465, 3.983, 22.165], [0.219, 4.315, 23.97], [7.22, 8.121, 22.428], [3.834, 3.784, 18.521], [0.216, 6.755, 23.895], [5.463, 6.71, 21.949], [3.777, 2.604, 20.27], [8.926, 6.488, 19.877], [5.474, 9.239, 22.146], [1.969, 6.714, 21.945], [5.661, 10.357, 18.152], [8.499, 5.387, 18.017], [7.214, 1.497, 23.933], [0.221, 9.552, 23.962], [0.219, 1.496, 23.923], [8.952, 1.202, 19.836], [3.721, 8.122, 22.425], [7.214, 6.755, 23.904], [7.148, 3.92, 18.792], [3.698, 7.795, 20.312], [0.154, 5.343, 19.847], [1.908, 5.343, 17.922], [8.961, 6.711, 21.946], [7.224, 9.552, 23.967], [5.575, 2.603, 18.385], [3.616, 5.312, 19.88], [8.54, 5.646, 15.155], [1.969, 5.463, 23.534], [7.246, 7.862, 20.182], [7.214, 2.868, 22.458], [0.17, 2.575, 20.305], [7.206, 9.085, 18.464], [8.967, 5.462, 23.536], [5.518, 5.093, 18.255], [7.202, 5.312, 20.222], [5.472, 0.2, 23.55], [1.973, 1.458, 21.97], [0.233, 3.775, 18.597], [8.97, 9.24, 22.144], [1.973, 0.201, 23.547], [8.91, 2.737, 18.362], [2.005, 1.224, 19.829], [3.739, 9.214, 18.21], [3.738, 0.115, 19.86], [2.071, 5.301, 15.216], [7.632, 0.994, 11.103], [2.964, 3.732, 14.95], [3.737, 3.461, 16.468], [8.782, 6.719, 16.69], [1.545, 8.953, 15.01], [3.32, 3.682, 10.014], [6.073, 2.397, 12.681], [3.757, 9.259, 16.358], [5.399, 7.855, 18.346], [1.908, 2.267, 14.246], [5.381, 10.434, 14.45], [5.042, 6.702, 15.678], [9.035, 10.324, 18.227], [8.961, 2.388, 15.396]]}, "structure_after_r2SCAN": {"cell_angstrom": [10.5, 10.5, 29.0], "elements": "Si O Si Si Si O O Si O O Si O O O O O Si O Si O O O O Si O Si Si O O O O Si O O O Si Si Si O O O Si Si Si Si O Si O O O O O O Si O O Si O O O O O O O O O Si O O Si O O Hf Hf O O O O Hf O Hf O O O O O O O Hf O O O O Hf Hf O O O Hf Hf O O Hf Hf O O O Hf O O O O O O O Hf Hf O Hf O O O O O O O O Hf O Hf O Hf Hf O O Hf O Hf O Hf O Hf Hf O O Rb Ti O Ti Rb Rb O O O O Rb Rb O Rb", "tags": "000101000001100001110101011000110100001110110110101011000011010011101011212221211122111211212222122122212211221122212211112211121211211221221111111111111111111", "positions_angstrom": [[4.517, 4.554, 6.013], [3.075, 4.313, 6.707], [4.161, 9.939, 6.031], [7.468, 7.94, 12.174], [8.043, 7.101, 6.096], [4.171, 0.574, 10.085], [4.951, 3.144, 5.357], [3.866, 0.668, 8.511], [1.1, 3.578, 8.374], [8.564, 9.489, 8.462], [5.426, 1.963, 6.374], [10.067, 9.598, 10.818], [10.246, 1.895, 12.516], [9.339, 2.092, 8.102], [1.422, 2.11, 6.266], [8.844, 5.83, 5.5], [1.598, 0.598, 6.847], [7.351, 9.31, 12.888], [3.06, 10.307, 11.056], [7.946, 8.038, 10.557], [9.036, 8.365, 6.158], [4.381, 3.808, 13.818], [6.899, 2.22, 6.94], [8.301, 5.416, 13.629], [2.257, 0.732, 8.325], [5.226, 6.164, 11.017], [9.157, 8.677, 9.772], [7.51, 6.721, 7.594], [4.508, 1.939, 7.728], [8.569, 0.456, 6.205], [2.102, 9.46, 10.044], [0.864, 8.58, 10.59], [5.689, 4.797, 7.12], [0.261, 6.255, 16.632], [2.621, 10.382, 5.811], [6.006, 6.187, 7.893], [9.541, 4.578, 6.215], [8.461, 1.982, 6.72], [3.692, 6.713, 11.008], [5.705, 6.066, 9.445], [10.492, 7.73, 9.447], [9.264, 9.726, 6.995], [5.748, 3.823, 12.924], [1.16, 4.91, 16.676], [1.624, 3.633, 6.821], [1.326, 3.559, 12.014], [1.41, 2.019, 12.711], [5.227, 0.574, 5.559], [6.054, 7.162, 11.92], [0.638, 4.596, 5.956], [9.241, 4.379, 12.731], [5.017, 7.252, 7.172], [2.23, 1.025, 11.729], [3.091, 7.639, 12.268], [9.304, 4.631, 7.849], [4.519, 5.859, 5.022], [5.155, 7.275, 5.545], [0.322, 10.137, 7.039], [8.453, 6.839, 12.886], [3.663, 9.234, 12.064], [6.736, 7.377, 5.161], [0.239, 3.566, 16.692], [4.384, 8.617, 5.124], [4.37, 9.854, 7.67], [1.455, 7.768, 11.841], [9.757, 3.488, 10.307], [10.178, 3.441, 11.889], [8.979, 3.137, 5.699], [3.369, 7.148, 13.694], [10.008, 3.449, 8.734], [5.319, 4.627, 11.512], [6.774, 4.896, 13.615], [3.78, 2.144, 22.612], [2.055, 5.883, 19.949], [9.023, 0.733, 22.126], [3.782, 0.771, 24.086], [2.033, 3.262, 22.309], [1.822, 9.795, 18.376], [0.281, 2.147, 22.607], [7.297, 1.889, 20.472], [5.568, 0.468, 19.956], [2.018, 7.301, 18.566], [5.528, 0.733, 22.126], [3.778, 6.031, 24.057], [2.047, 2.051, 18.572], [0.287, 7.126, 20.499], [9.231, 7.146, 18.561], [2.035, 8.518, 22.298], [5.437, 5.815, 19.969], [7.326, -0.637, 20.227], [7.28, 3.592, 24.13], [7.625, 7.488, 16.714], [3.777, 3.589, 24.132], [0.283, 7.402, 22.578], [5.528, 4.74, 23.696], [9.029, 3.259, 22.315], [0.268, -0.612, 20.412], [3.786, 8.828, 24.116], [9.033, -0.523, 23.704], [0.321, 8.546, 18.966], [5.528, 3.259, 22.32], [0.282, 3.592, 24.124], [7.283, 7.398, 22.582], [3.885, 3.119, 18.663], [0.28, 6.031, 24.05], [5.526, 5.986, 22.104], [3.837, 1.913, 20.401], [8.966, 5.792, 20.039], [5.538, 8.516, 22.301], [2.033, 5.991, 22.1], [5.726, 9.7, 18.299], [8.43, 4.781, 18.051], [7.278, 0.774, 24.087], [0.284, 8.829, 24.116], [0.282, 0.773, 24.077], [9.012, 0.528, 19.988], [3.784, 7.399, 22.579], [7.278, 6.032, 24.058], [7.192, 3.24, 18.924], [3.766, 7.089, 20.454], [0.171, 4.638, 19.909], [2.015, 4.668, 18.082], [9.024, 5.988, 22.1], [7.287, 8.828, 24.121], [5.616, 1.928, 18.503], [3.674, 4.602, 20.048], [8.746, 5.342, 15.145], [2.032, 4.74, 23.688], [7.296, 7.152, 20.353], [7.278, 2.145, 22.613], [0.246, 1.879, 20.42], [7.259, 8.427, 18.667], [9.03, 4.739, 23.69], [5.559, 4.422, 18.404], [7.28, 4.597, 20.366], [5.535, -0.523, 23.705], [2.036, 0.735, 22.124], [0.313, 3.061, 18.702], [9.033, 8.516, 22.298], [2.036, -0.523, 23.702], [8.97, 2.104, 18.487], [2.066, 0.542, 19.983], [3.796, 8.518, 18.429], [3.803, -0.572, 20.028], [2.179, 4.86, 15.402], [7.614, 0.812, 11.18], [3.1, 3.337, 15.022], [3.806, 2.887, 16.519], [8.836, 6.18, 16.87], [1.535, 8.38, 15.31], [3.287, 3.684, 10.11], [6.371, 2.414, 12.696], [3.795, 8.573, 16.565], [5.477, 7.182, 18.518], [1.975, 2.0, 14.182], [5.576, 9.862, 15.075], [5.029, 6.212, 15.796], [9.106, 9.662, 18.41], [8.757, 2.335, 15.342]]}, "run_times": ["melt and quench of 2 cells with the learned potential PET-MAD, 64 runs (159 atoms): 2,963 to 5,869 s each on 4 vCPUs (AMD EPYC, Intel Xeon).", "r²SCAN relaxation, 126 runs (159 atoms): 98 to 1,283 s each on 16 vCPUs (AMD EPYC, Intel Xeon).", "HSE06 single point, 4 runs (159 atoms): 597 to 708 s each on 16 vCPUs (AMD EPYC)."]}